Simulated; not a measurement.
{"formula": "Bi2Se2S", "space_group": "Pnma", "property": "point defect", "of": {"defect": "interstitial S"}, "method": {"name": "HSE06 supercell at one k-point, with the atoms held where r²SCAN+rVV10 left them after a search in PBEsol, and corrected for its size", "program": "VASP 6.6.1, with our DFT code for the band gap and the permittivities, and pydefect 0.10.1 for the correction"}, "notes": ["Charges from +2 to −2 were calculated, in a supercell of 60 atoms whose images lie 11.4 Å apart. There, at one mean-value k-point, away from Γ, VASP relaxed 16 defect structures with PBEsol, and then, with r²SCAN+rVV10, the best at each charge that the defect held. A relaxation stops, often at its first step in the second functional, once it is predicted to gain under 4 meV more in the first or 8 meV in the second, and that gain is counted. One that runs out of steps may have up to 50 meV left. The size correction (after Kumagai and Oba) uses a static permittivity of 21 to 110 by axis.", "Only its likeliest places were calculated, so a lower one may have been missed. Only the nearest neighbours are listed, so longer bonds may be left out.", "The remaining notes are on the crystal's structure and ground state.", "Without spin–orbit coupling, the gap in r²SCAN+rVV10 of a compound of Pb, Bi or Po can be far wider than the real one, as it is in PbTe and Bi₂Te₃.", "With spin–orbit coupling a gap in r²SCAN+rVV10 is usually too narrow, so it needn't be nearer the real one than the gap without."], "caution": "Some of these results are doubtful; see the notes after them.", "structure": {"cell": {"a": 11.651, "b": 4.084, "c": 11.366}, "sites": [["Bi", "4c", 0.0131, 0.25, 0.1656], ["Bi", "4c", 0.3387, 0.25, 0.9627], ["Se", "4c", 0.0526, 0.25, 0.6337], ["Se", "4c", 0.2217, 0.25, 0.2994], ["S", "4c", 0.3815, 0.25, 0.5546]], "relaxed_in": "r²SCAN+rVV10", "starting_structure": "a calculated one from the Materials Project"}, "values": {"host_band_gap_eV": 1.54, "stable_charges": [2, 0, -2], "transition_levels": [{"charges": "+2/0", "above_valence_band_eV": 0.64, "below_conduction_band_eV": 0.9}, {"charges": "0/-2", "above_valence_band_eV": 1.41, "below_conduction_band_eV": 0.12}]}, "ground_state": {"method": "r²SCAN+rVV10", "program": "our DFT code", "energy_above_hull_meV_per_atom": 9, "magnetic_order": "none"}, "notes_on_the_results": {"notes": ["VASP then ran HSE06 on five of the defect's structures and on the perfect cell, with the atoms held. Those are the states that were stable in r²SCAN or might become so, and the hybrid hasn't tested any other charge. The valence-band top is the perfect cell's highest level, moved by r²SCAN's step from its k-point to the true top, and the gap of 1.5 eV is HSE06's by our DFT code. These values leave out spin–orbit coupling, which narrows the ground state's gap by 0.47 eV.", "As the Fermi level rises through the gap, the defect's charge goes from +2 to 0, then −2. (+2/0) lies 0.64 eV above the valence-band top and 0.90 eV below the conduction-band bottom. It takes more than one electron at once (negative U), and there the charge +1 lies 0.24 eV higher. (0/−2) lies 1.41 eV above the valence-band top and 0.12 eV below the conduction-band bottom. It takes more than one electron at once (negative U), and there the charge −1 lies 0.59 eV higher.", "Counting from the valence-band top, the study from r²SCAN+rVV10's energies, in the same gap, has (+2/0) at 0.54 eV; (0/−2) at 1.36 eV.", "At a charge of −2, it has 3 Bi at 2.61 to 2.69 Å and 3 Se at 2.89 to 2.96 Å. At a charge of 0, it has 1 Se at 2.21 Å and 1 Bi at 2.66 Å. At a charge of +2, it has 1 S at 2.03 Å and 1 Se at 2.34 Å.", "That near the conduction-band bottom, and at so high a charge, (0/−2) may not lie in the gap at all, given the error of the correction for the cell's size.", "The remaining notes are on the crystal's structure and ground state.", "The crystal lies 9 meV per atom above another structure of this formula, one built by analogy with a form of Bi₂Te₂S, in space group R-3m.", "The ground state's band edges weren't searched for again with spin–orbit coupling, so its gap with that may be too wide."], "on_the_method": {"known_error": "This sort of defect wasn't checked systematically, but donors' levels deeper than 0.1 eV were 0.3 eV from measured ones on average, and anion vacancies' 0.5 eV."}}, "run_times": {"this_property": ["Our DFT code, r²SCAN single point, 2 runs (20 atoms): 18 s (20 k-points) and 24 s (84 k-points) on 4 vCPUs.", "Our DFT code, r²SCAN single point with band energies, 3 runs (20 atoms, 20 k-points): from 26 s (bands at 24 k-points) to 33 s (bands at 18 k-points) on 4 vCPUs (Intel Xeon), summing to 91 s.", "Our DFT code, HSE06 single point with band energies (20 atoms, 32 k-points, bands at 4 k-points): 3.4 min on 32 vCPUs (AMD EPYC).", "Our DFT code, r²SCAN single point with band energies (20 atoms, 63 k-points, bands at 4 k-points): 36 s on 4 vCPUs (AMD EPYC).", "Our DFT code, r²SCAN DFPT Γ-point phonons, permittivity and Born charges with their ground state (20 atoms, 40 k-points, further k-points of its own for the field's response): 3.8 min on 16 vCPUs (AMD EPYC).", "pydefect, finite-size charge corrections, 19 runs: 2 to 4 s each on 4 vCPUs, summing to 62 s.", "Its runs, timed or not, include those on the perfect crystal, and the semilocal search for the defect's structures."]}}